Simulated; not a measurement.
{"formula": "Hf2ON2", "space_group": "I4/mmm", "property": "relaxed structure and formation energy", "method": {"name": "r²SCAN", "program": "dft", "known_error": "On compounds other than oxides and halides in our tests, it missed measured formation enthalpies by 0.06 eV per atom and volumes by 1.6% on average. Its competing phases and elements may have used one too. Put on one zero, their energies agreed within 0.13 meV per atom in nine of ten, but about one magnetic run in fifty ended in another state."}, "notes": ["A learned potential took the relaxation's first steps, and DFT finished it. No distortion of lower symmetry was looked for, except any that an order of spins or orbitals brings, so the crystal may be unstable against one.", "The values with spin–orbit coupling rest on a further run, with no atom moved. All the others leave it out.", "The hull is built from a list of measured and predicted phases of these elements, in the same method. Most of those were relaxed by a learned potential and then loosely by DFT, which in a few left the potential's cell as it was.", "In our tests the cohesive energies of 22 transition metals missed by 0.4 eV per atom on average, and a compound carries its elements' errors in proportion.", "The formation energy is relative to hcp Hf, O₂ molecules and N₂ molecules.", "The gap in r²SCAN is typically 20 to 30% too narrow, by our tests."], "values": {"formation_energy_eV_per_atom": -2.425, "energy_above_hull_meV_per_atom": 46, "cohesive_energy_eV_per_atom": 7.45, "band_gap_eV": 2.35, "gap_is_direct": false, "least_direct_gap_eV": 2.67, "density_g_per_cm3": 7.7, "volume_Å3_per_atom": 17.29, "magnetic_order": "none", "formation_energy_with_spin_orbit_eV_per_atom": -2.422, "band_gap_with_spin_orbit_eV": 2.36, "least_direct_gap_with_spin_orbit_eV": 2.6, "dimensions_of_bonding": 3, "is_polar": false, "nearest_neighbours_Å": {"Hf–O": 1.94, "Hf–N": 2.14}, "neighbours": {"Hf": "1 O at 1.94 Å and 4 N at 2.14 Å [HfON₄ square pyramid]", "O": "2 Hf at 1.94 Å (180° apart)", "N": "4 Hf at 2.14 Å"}, "shortest_distances_of_other_pairs_Å": {"Hf–Hf": 3.22}, "lowest_mixture_of_other_formulas": [{"formula": "Hf3O3N2", "space_group": "Cmc2_1", "share_of_atoms": 0.533, "formation_energy_eV_per_atom": -2.988, "structure_is_from": "our own calculations"}, {"formula": "Hf3N4", "space_group": "Pnma", "share_of_atoms": 0.467, "formation_energy_eV_per_atom": -1.873, "structure_is_from": "the Materials Project"}], "energy_above_that_mixture_meV_per_atom": 43}, "structure": {"cell": {"a": 3.991, "c": 10.852}, "sites": [["Hf", "4e", 0, 0, 0.179], ["O", "2a", 0, 0, 0], ["N", "4d", 0, 0.5, 0.25]], "relaxed_in": "r²SCAN", "before_relaxation": {"source": "a calculated one from the Open Quantum Materials Database", "space_group": "C2/m", "cell": {"a": 5.607, "b": 5.616, "c": 5.994, "beta": 115.08}, "sites": [["Hf", "4i", 0.1831, 0, 0.3567], ["O", "2a", 0, 0, 0], ["N", "4h", 0, 0.25, 0.5]]}}, "notes_on_the_results": {"notes": ["The crystal's relaxation began in space group C2/m with 5 atoms in the primitive cell, and ended within 0.03 Å of the higher symmetry of space group I4/mmm.", "Through its 1 O and 4 N, Hf shares edges with 4 Hf, and corners with 5 Hf (Hf–O/N–Hf 138 to 180°).", "The crystal lies 46 meV per atom above another structure of this formula, one from the Materials Project in space group P1. That structure has a formation energy of −2.470 eV per atom and 12.7 Å³ per atom, and is listed with 40 atoms in its primitive cell. On its own mesh of k-points, that structure's gap is 2.4 eV in r²SCAN.", "No moments survive from a start with parallel spins.", "The band gap is indirect, from a point near k = (0.23, 0.23, 1) to Γ. The least direct gap lies at Γ. Here k is in the reciprocal axes of the conventional cell."]}, "run_times": {"relaxation_and_ground_state": ["The learned potential PET-MAD, first guess at the structure, which DFT may not use (5 atoms): 11 s on 4 vCPUs (AMD EPYC).", "r²SCAN single point, 2 runs (5 atoms): 5 s (75 k-points) and 7 s (120 k-points, spin-polarised) on 4 vCPUs (AMD EPYC).", "r²SCAN relaxation, 2 runs (5 atoms): 10 s (512 k-points, 2 steps) and 11 s (120 k-points, 7 steps) on 4 vCPUs (AMD EPYC).", "r²SCAN single point with band energies, 3 runs (5 atoms, 128 k-points): from 6 s (bands at 52 k-points) to 7 s (bands at 110 k-points) on 4 vCPUs (AMD EPYC), summing to 19 s.", "r²SCAN+SOC single point with band energies (5 atoms, 75 k-points, bands at 10 k-points): 9 s on 4 vCPUs (AMD EPYC).", "Together these used 4.8 vCPU-minutes."]}}